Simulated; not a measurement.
{"formula": "Ag2HgSnTeS3", "space_group": "Cm", "property": "lattice thermal conductivity", "of": {"temperature_K": 300}, "method": {"name": "the phonons' Boltzmann equation with three-phonon, four-phonon and isotope scattering, and wave-like tunnelling between branches, on forces from r²SCAN+rVV10", "program": "The DFT code, phono3py 4.13 and FourPhonon 1.3, with our own scripts for the force constants", "known_error": "In our tests near 300 K, some in PBEsol, crystals that were too anharmonic for this method or had imaginary modes came out at 0.3 to 4 times the measured value."}, "notes": ["Te and S are ordered here on sites with like surroundings, over which a real sample may mix them at random. The conductivity is the ordered model's. Scattering by disorder is left out, so the disordered alloy's may be several times lower, above all where it mixes unlike masses.", "Wavevectors q are in the reciprocal axes of the conventional cell.", "The values leave out spin–orbit coupling.", "The remaining notes are on the crystal's structure and ground state.", "The ground state's two gaps alone don't show whether spin–orbit coupling has inverted the bands.", "r²SCAN+rVV10 puts Cu's and Ag's filled d levels too high, so such a compound's gap is typically 0.6 to 1.1 eV too narrow, and can close."], "caution": "Some of these results are doubtful; see the notes after them.", "values": {"conductivity_W_per_m_K": null}, "structure": {"cell": {"a": 8.44, "b": 8.132, "c": 7.344, "beta": 124.21}, "sites": [["Ag", "4b", 0, 0.204, 0], ["Hg", "2a", 0.4547, 0, 0.4688], ["Sn", "2a", 0.9543, 0, 0.4653], ["Te", "2a", 0.3462, 0, 0.7582], ["S", "2a", 0.8293, 0, 0.6902], ["S", "4b", 0.3541, 0.2622, 0.2224]], "relaxed_in": "r²SCAN+rVV10", "starting_structure": "a calculated one from the Open Quantum Materials Database"}, "ground_state": {"method": "r²SCAN+rVV10", "program": "dft", "energy_above_hull_meV_per_atom": 49, "magnetic_order": "none"}, "notes_on_the_results": {"notes": ["The conductivity isn't settled, since at 300 K the calculated widths of its phonons are on average 13.6% of their frequencies, and we trust this perturbation theory only up to 8%. Without four-phonon scattering, whose calculated rates are unsure once they are so high, the mean width would be 5.7%. The fitted force constants give no imaginary phonon.", "The solution itself came to 0.25 W/(m K), as a mean over directions. That and the figures below may be far off, and count as no values. In our tests, crystals that were too anharmonic mostly came out at 0.4 to 0.9 times their measured conductivities, but CuI at 4 times. The force constants were fitted to the forces in 178 randomly displaced supercells, without the long-range forces of Born charges, for which the crystal's gap in r²SCAN+rVV10 is too narrow.", "By direction, the solution came to 0.25 W/(m K) along a, 0.26 along b and 0.25 along c, and its principal values are 0.23, 0.25 and 0.26. The lowest lies 25° from the normal to a and b.", "The heat capacity is 1.50 MJ/(m³ K). In displacements as large as classical thermal motion's, the cubic forces are 25% of the harmonic ones. The strongest bonds set that figure, which says little of a loosely held atom. Over all the modes, most of which carry little heat, the phonons' widths are on average 13.6% of their frequencies, and would be 5.7% without four-phonon scattering. Four-phonon collisions make 50% of the scattering of those that carry the heat.", "Half of the heat is carried by phonons below 33 cm⁻¹, and nine tenths below 114, in a spectrum that reaches 344 and whose widest gap runs from 265 to 306. Half is carried by free paths of over 1.3 nm, in modes that hold 3.2% of the heat capacity. Half is carried by phonons that are faster than 0.89 km/s, and half by those that live longer than 1.3 ps. These medians follow whichever modes still carry the heat, so more scattering can raise them.", "By frequency, in steps of 25 cm⁻¹ from zero, the shares of the heat are 36, 28, 18, 6, 3, 0, 0, 1, 2 and 2%, with 4% above 250. By branch, counted from the lowest at each wavevector, the first 6 carry 10, 20, 10, 8, 5 and 6%, and the other 18 together 41%.", "These are the 8 modes with the largest shares of the heat on this mesh of 1,458 wavevectors, each with its number of equivalent wavevectors, its frequency, speed and lifetime, and their joint share: branch 2 at q = (0, 0, 1/9), ×2, 10 cm⁻¹, 1.5 km/s, 32 ps, 3.7%; branch 2 at q = (1/9, 0, −1/9), ×2, 8 cm⁻¹, 1.4 km/s, 22 ps, 2.3%; branch 1 at q = (0, 1/9, 0), ×2, 4 cm⁻¹, 0.96 km/s, 49 ps, 1.9%; branch 1 at q = (1/9, 1/9, −1/9), ×4, 8 cm⁻¹, 1.3 km/s, 8.8 ps, 1.2%; branch 2 at q = (2/9, 0, −1/9), ×2, 14 cm⁻¹, 1.4 km/s, 12 ps, 0.9%; branch 1 at q = (1/9, 1/9, 0), ×4, 8 cm⁻¹, 1.4 km/s, 5.1 ps, 0.8%; branch 4 at q = (1/9, 0, 0), ×2, 18 cm⁻¹, 3.2 km/s, 1.4 ps, 0.7%; branch 2 at q = (1/9, 0, 1/9), ×2, 14 cm⁻¹, 1.3 km/s, 11 ps, 0.7%. The modes nearest Γ also stand for the longer waves that the mesh misses, so their shares, and those of the lowest frequencies, depend on the mesh. The four-phonon rates are sampled at random, so the lifetime and share of a mode that is scattered mostly that way can be far off.", "It would be 95% higher without four-phonon scattering, the same with one isotope of each element, and the same by relaxation times, which treat every collision as resisting the flow. Tunnelling between modes gives 56% of it, or 0.14 W/(m K), which is left out of the shares of the heat above. Our own correction for the longest sound waves, which phono3py's mesh samples poorly, gives 3% of the conductivity. In grains of 100 nm, whose walls scatter every phonon, it is 0.24 W/(m K), or 96% as much. Of the heat in those grains, tunnelling aside, half is carried below 36 cm⁻¹ and nine tenths below 119, and the lowest three branches carry 38%. With the bulk crystal's tunnelling, the conductivity within such a grain is 0.24 W/(m K) along a, 0.25 along b and 0.24 along c. Tunnelling isn't calculated again for the mean values without four-phonon scattering, with one isotope of each element and in grains, but is held at 0.14 W/(m K).", "By the fitted force constants, the lowest optical mode at Γ is 14 cm⁻¹, moving the atoms mostly along b, with 46% of its kinetic energy on Hg, 34% on Ag and 11% on Te; and the lowest mode of the waves that double the cell, at q = (0, 0, 1/2), is 16 cm⁻¹, moving the atoms mostly along b, with 48% of its kinetic energy on Hg, 31% on Ag and 13% on Te. Under 40 cm⁻¹ the fit can be off by tens of cm⁻¹, and can hide a weak instability.", "At 300 K its phonons are strongly damped. Heat then also shifts their frequencies, which is left out, and can change the value by a third or more.", "A separate calculation of its harmonic spectrum, by frozen waves, found no imaginary mode at its own wavevectors."]}, "run_times": {"this_property": ["Drawing of randomly displaced supercells: 2 s on 4 vCPUs (AMD EPYC).", "r²SCAN+rVV10 single point, 182 runs: from 13 s (24 atoms, 32 k-points) to 65 s (40 atoms, 60 k-points) on 16 vCPUs (AMD EPYC), summing to 95 min.", "phono3py and FourPhonon, phonon Boltzmann transport with three-phonon scattering and randomly sampled four-phonon processes, after a fit of force constants to given forces (8 atoms, 1,458 three-phonon q-points): 5.7 min on 16 vCPUs (AMD EPYC).", "Together these used 27 vCPU-hours."]}}